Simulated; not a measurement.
{"material": "P2₁/m MoTe₂(001) on Pm-3m NdZn(110)", "family": "joints between two conductors", "design": {"substrate": "NdZn", "film": "MoTe2 P2_1/m", "fit": 1}, "method": "One abrupt interface between two stoichiometric slabs in vacuum, at 0 K, with the film strained to the substrate. Indices are on the axes of each space group's standard setting. Each crystal was relaxed beforehand in r²SCAN+rVV10 in VASP. The learned potential PET-MAD ranked its faces and endings, and with D3 chose the arrangement, and but for magnetic metals and some other magnets set the film's thinning and inner displacements and each slab's far face, which DFT holds as they are. r²SCAN+rVV10 in our DFT code (PAW, 480 eV, dipole correction) relaxed up to 6 Å on each side of the interface, and the same atoms of each slab alone, for up to three pairs of endings. The values are those of the pair with the highest work of separation less the cost of its two cuts, which is the potential's less what the bare slabs gain in DFT.", "check_against_measurements": {"summary": "The works were compared with published values for 30 pairs. The 6 pairs of solid elements, whose values rest on estimated surface energies, were 0.27 J/m² off (root mean square), but the 24 of a metal on a carbide, nitride or boride, mostly measured as liquid drops and then raised by 28% (the median by which the solid metals' calculated surface energies exceed their liquids' measured surface tensions), were 1.3 J/m² too high on average, and their differences hardly beat predicting none (1.15 against 1.26 J/m²). The work functions of 41 faces, nearly all of elements, were 0.31 eV off, and 0.11 eV too low on average. Works between other compounds, and the distance, are unchecked. About a fifth of the library was added after this comparison: most of its magnets, ordered alloys and semimetals, every crystal of over 24 atoms, and those with Pr, Nd or a noble gas.", "properties": {"work of separation": {"bar": "missed, with an error in a change of 1.18 J/m², against a bar of 0.45 and 1.44 for predicting no change", "least_change_taken_as_resolved": "1.45 J/m²"}, "contact potential": {"bar": "missed, with an error in a change of 0.41 eV, against a bar of 0.30 and 0.82 for predicting no change", "least_change_taken_as_resolved": "0.45 eV"}}}, "warnings": ["The 4f electrons of Nd are held in the core, as for a trivalent atom, by pslibrary's PAW files with an added f projector that was set by agreement with VASP.", "Nothing tests how far the two crystals would react in time, or whether this interface could be grown. Other faces, endings or oxygen contents can give very different values."], "caution": "Some of these results are doubtful; see the notes after them.", "substrate": {"formula": "NdZn", "space_group": "Pm-3m", "lattice_lengths_A": [3.652, 3.652, 3.652], "face": "(110)", "cells_in_the_ending": 1, "outer_planes_before_relaxing": "NdZn, NdZn at 2.6 Å", "on_the_relaxed_bare_face": "each element's outermost atom lies at a depth of 0.0 Å for Nd and 0.1 Å for Zn", "bare_work_function_eV": 3.35}, "film": {"formula": "MoTe2", "space_group": "P2_1/m", "lattice_lengths_A": [6.331, 3.497, 14.167], "face": "(001)", "cells_in_the_ending": 1, "outer_planes_before_relaxing": "Te, Te at 0.6 Å, Mo₂ at 2.1 Å", "on_the_relaxed_bare_face": "each element's outermost atom lies at a depth of 0.0 Å for Te and 1.9 Å for Mo", "note": "The lattice lengths are the unstrained crystal's, and the bare levels the strained film's.", "bare_work_function_eV": 4.8}, "fit": "5 cells of MoTe₂(001) on 6 of NdZn(110), with [100] along [1-11], in 113.2 Å² and 120 atoms; the film is strained by +2.3% and −0.1% in the plane and −1.8% along its normal", "values": {"work_of_separation_J_per_m2": 1.35, "shortest_distance_across_A": 2.72, "contact_potential_eV": 1.45}, "standard_errors": {"work_of_separation_J_per_m2": 0.01, "contact_potential_eV": 0.01, "shortest_distance_across_A": 0.01}, "definitions": {"work_of_separation_J_per_m2": "The energy to part the interface into two relaxed slabs, with the film still strained.", "shortest_distance_across_A": "The shortest distance between an atom of the substrate and one of the film.", "contact_potential_eV": "The film's work function less the substrate's, on the bare faces that join.", "standard_errors": "Rough allowances for tied endings, a field in a slab, charge in r²SCAN's bands or a semimetal's gap on the k-mesh. They aren't statistical, and leave out the method's own error."}, "search": ["the learned potential PET-MAD, with D3's dispersion, relaxed 32 placings of 2 pairs of endings, and has a work of separation of 1.50 J/m² for this one", "NdZn ends, before relaxing and in one cell of its face, in NdZn, NdZn at 2.6 Å", "MoTe₂ ends, before relaxing and in one cell of its face, in Te, Te at 0.6 Å, Mo₂ at 2.1 Å", "the potential has no spin, and was given La in place of Nd"], "other_endings": ["in the same DFT with MoTe₂ ending in another arrangement of the same planes, which ranks 0.02 J/m² behind: contact potential +1.43 eV and work of separation 1.34 J/m², with a bare work function of 4.77 eV for MoTe₂ and Te–Zn nearest across (its joined cell's furthest atom, of Nd, moved 0.85 Å; less sure, for a slab that may have changed form)", "another pair of endings ties with the first, in this ranking or in the potential's alone, so its values could have come first"], "bonding": "shortest distance across 2.72 Å (Te–Zn, the film's atom first); contacts within 1.17 times their covalent radii and 0.7 Å of both atoms' shortest: Te–Zn 1.8 per nm² at 2.72–2.87 Å, Te–Nd 14.1 per nm² at 3.00–3.63 Å", "structure": {"cell_A": [[3.652, 5.165, 0.0], [-14.608, 10.329, 0.0], [0.0, 0.0, 38.4]], "symbols": "Nd Zn Nd Zn Nd Zn Nd Zn Nd Zn Nd Zn Nd Zn Nd Zn Nd Zn Nd Zn Nd Zn Nd Zn Nd Zn Nd Zn Nd Zn Nd Zn Nd Zn Nd Zn Nd Zn Nd Zn Nd Zn Nd Zn Nd Zn Nd Zn Nd Zn Nd Zn Nd Zn Nd Zn Nd Zn Nd Zn Te Te Mo Mo Te Te Te Te Mo Mo Te Te Te Te Mo Mo Te Te Te Te Mo Mo Te Te Te Te Mo Mo Te Te Te Te Mo Mo Te Te Te Te Mo Mo Te Te Te Te Mo Mo Te Te Te Te Mo Mo Te Te Te Te Mo Mo Te Te", "substrate_atoms": 60, "positions_from_the_learned_potential_A": [[-10.96, 10.31, 7.12], [-9.13, 12.89, 7.4], [-10.96, 12.91, 9.96], [-9.12, 10.33, 9.66], [-10.96, 10.33, 12.54], [-9.13, 12.91, 12.54], [-10.91, 12.6, 14.96], [-8.56, 10.54, 15.63], [-10.88, 10.56, 18.2], [-9.2, 13.19, 17.3], [-3.65, 10.31, 7.12], [-5.47, 7.73, 7.4], [-7.31, 7.75, 9.96], [-5.47, 5.17, 9.66], [-7.3, 5.16, 12.54], [-5.48, 7.75, 12.54], [-6.97, 7.57, 15.29], [-5.03, 5.04, 15.39], [-3.58, 9.79, 17.89], [-6.02, 7.86, 18.07], [-7.3, 10.31, 7.12], [-9.13, 7.73, 7.4], [-7.31, 12.91, 9.96], [-5.47, 10.33, 9.66], [-7.3, 10.33, 12.54], [-9.13, 7.75, 12.54], [-10.7, 8.2, 15.14], [-5.7, 10.52, 15.36], [-6.96, 11.2, 18.29], [-8.57, 8.46, 17.61], [-3.65, 5.15, 7.12], [-1.82, 7.73, 7.4], [-3.65, 7.75, 9.96], [-1.82, 5.17, 9.66], [-3.65, 5.16, 12.54], [-1.83, 7.75, 12.54], [-3.64, 8.06, 15.17], [-2.28, 4.93, 15.38], [-3.57, 5.73, 18.11], [-1.25, 7.8, 17.66], [-10.96, 15.48, 7.12], [-12.78, 12.89, 7.4], [-0.0, 2.58, 9.96], [-12.77, 10.33, 9.66], [0.0, 0.0, 12.54], [1.83, 2.58, 12.54], [-0.15, 2.69, 15.05], [-13.09, 10.29, 15.58], [3.21, 5.02, 18.02], [-12.88, 12.66, 17.28], [0.0, 5.15, 7.12], [-1.82, 2.57, 7.4], [-0.0, 7.75, 9.96], [1.83, 5.17, 9.66], [0.0, 5.16, 12.54], [-1.83, 2.58, 12.54], [-0.19, 7.23, 15.06], [2.0, 4.97, 15.27], [-0.19, 4.62, 18.34], [-2.31, 2.51, 17.43], [-12.04, 12.57, 31.28], [-0.71, 0.71, 30.7], [0.73, 2.75, 29.35], [-11.1, 13.91, 29.15], [-13.32, 10.77, 27.83], [1.67, 4.09, 27.21], [0.12, 1.98, 24.41], [-11.16, 13.94, 23.92], [-12.54, 11.85, 22.61], [-0.8, 0.69, 22.24], [1.64, 3.73, 20.88], [-13.33, 10.44, 20.55], [-0.36, 4.31, 31.28], [-3.63, 2.78, 30.7], [-2.19, 4.82, 29.35], [0.58, 5.65, 29.15], [-1.63, 2.51, 27.83], [-1.25, 6.16, 27.21], [-2.72, 4.08, 24.07], [0.56, 5.54, 23.77], [-0.69, 3.41, 22.3], [0.11, 7.67, 22.12], [-1.56, 5.71, 20.94], [-1.77, 2.16, 20.1], [-3.28, 6.37, 31.28], [-6.55, 4.84, 30.7], [-5.11, 6.88, 29.35], [-2.34, 7.72, 29.15], [-4.56, 4.58, 27.83], [-4.17, 8.23, 27.21], [-5.68, 5.95, 24.31], [-2.4, 7.66, 23.56], [-4.04, 5.7, 22.24], [-3.23, 9.96, 22.16], [-4.54, 7.9, 20.62], [-4.95, 4.04, 20.36], [-6.2, 8.44, 31.28], [-9.47, 6.91, 30.7], [-8.03, 8.95, 29.35], [-5.26, 9.78, 29.15], [-7.48, 6.64, 27.83], [-7.09, 10.29, 27.21], [-8.52, 8.13, 24.36], [-5.3, 9.64, 23.87], [-6.62, 7.55, 22.41], [-9.55, 6.76, 22.35], [-7.43, 9.91, 21.18], [-7.84, 6.47, 20.28], [-9.12, 10.5, 31.28], [-12.39, 8.98, 30.7], [-10.95, 11.01, 29.35], [-8.18, 11.85, 29.15], [-10.4, 8.71, 27.83], [-10.01, 12.36, 27.21], [-11.55, 10.28, 24.59], [-8.22, 11.75, 24.0], [-9.81, 9.82, 22.63], [-12.39, 8.83, 22.52], [-10.17, 12.05, 21.09], [-10.65, 8.4, 20.5]], "relaxed_positions_A": [[-10.96, 10.31, 7.12], [-9.13, 12.89, 7.4], [-10.96, 12.91, 9.96], [-9.12, 10.33, 9.66], [-10.96, 10.33, 12.54], [-9.13, 12.91, 12.54], [-10.93, 12.73, 15.05], [-8.84, 10.31, 15.31], [-10.94, 10.45, 17.86], [-9.51, 13.22, 17.53], [-3.65, 10.31, 7.12], [-5.47, 7.73, 7.4], [-7.31, 7.75, 9.96], [-5.47, 5.17, 9.66], [-7.3, 5.16, 12.54], [-5.48, 7.75, 12.54], [-7.24, 7.52, 15.07], [-5.17, 4.99, 15.32], [-3.64, 10.01, 17.72], [-5.97, 7.99, 17.61], [-7.3, 10.31, 7.12], [-9.13, 7.73, 7.4], [-7.31, 12.91, 9.96], [-5.47, 10.33, 9.66], [-7.3, 10.33, 12.54], [-9.13, 7.75, 12.54], [-10.93, 7.92, 15.1], [-5.69, 10.29, 15.21], [-7.17, 11.04, 17.94], [-8.66, 8.17, 17.51], [-3.65, 5.15, 7.12], [-1.82, 7.73, 7.4], [-3.65, 7.75, 9.96], [-1.82, 5.17, 9.66], [-3.65, 5.16, 12.54], [-1.83, 7.75, 12.54], [-3.65, 7.79, 15.01], [-2.17, 4.96, 15.33], [-3.63, 5.91, 17.95], [-1.31, 8.03, 17.43], [-10.96, 15.48, 7.12], [-12.78, 12.89, 7.4], [-0.0, 2.58, 9.96], [-12.77, 10.33, 9.66], [0.0, 0.0, 12.54], [1.83, 2.58, 12.54], [0.02, 2.73, 15.07], [-12.94, 10.32, 15.17], [3.45, 5.64, 17.59], [-12.51, 13.16, 17.49], [0.0, 5.15, 7.12], [-1.82, 2.57, 7.4], [-0.0, 7.75, 9.96], [1.83, 5.17, 9.66], [0.0, 5.16, 12.54], [-1.83, 2.58, 12.54], [-0.09, 7.36, 14.98], [1.96, 5.06, 15.08], [-0.13, 4.98, 18.04], [-2.31, 2.96, 17.27], [-11.81, 13.09, 31.15], [-0.48, 1.23, 30.57], [0.96, 3.27, 29.22], [-10.88, 14.43, 29.01], [-13.09, 11.29, 27.7], [1.9, 4.61, 27.08], [-0.07, 1.93, 24.12], [-11.33, 13.86, 23.55], [-12.75, 11.73, 22.3], [-1.08, 0.65, 21.98], [1.39, 3.65, 20.58], [-13.61, 10.25, 20.32], [-0.13, 4.83, 31.15], [-3.4, 3.3, 30.57], [-1.96, 5.33, 29.22], [0.81, 6.17, 29.01], [-1.41, 3.03, 27.7], [-1.02, 6.68, 27.08], [-2.92, 4.05, 23.82], [0.33, 5.49, 23.49], [-0.95, 3.36, 22.04], [-0.1, 7.66, 21.85], [-1.74, 5.71, 20.63], [-1.95, 2.15, 19.85], [-3.05, 6.89, 31.15], [-6.32, 5.36, 30.57], [-4.88, 7.4, 29.22], [-2.11, 8.24, 29.01], [-4.33, 5.1, 27.7], [-3.94, 8.75, 27.08], [-5.84, 5.98, 24.1], [-2.56, 7.62, 23.36], [-4.21, 5.71, 22.0], [-3.22, 9.95, 21.95], [-4.7, 7.96, 20.43], [-5.06, 4.07, 20.03], [-5.97, 8.96, 31.15], [-9.25, 7.43, 30.57], [-7.8, 9.47, 29.22], [-5.03, 10.3, 29.01], [-7.25, 7.16, 27.7], [-6.86, 10.81, 27.08], [-8.72, 8.09, 24.13], [-5.45, 9.63, 23.57], [-6.82, 7.57, 22.18], [-9.87, 6.8, 22.12], [-7.62, 9.9, 20.84], [-8.06, 6.42, 20.15], [-8.89, 11.02, 31.15], [-12.17, 9.5, 30.57], [-10.72, 11.53, 29.22], [-7.95, 12.37, 29.01], [-10.17, 9.23, 27.7], [-9.79, 12.88, 27.08], [-11.75, 10.19, 24.29], [-8.45, 11.63, 23.77], [-9.99, 9.68, 22.32], [-12.51, 8.65, 22.21], [-10.39, 11.91, 20.78], [-10.87, 8.31, 20.13]], "largest_force_eV_per_A": 0.069}, "notes_on_the_results": {"warnings": ["MoTe₂ has few states at its Fermi level, which its faces, strain or doping can therefore move, and it's calculated without spin–orbit coupling.", "In the joined cell, through much of the slab of NdZn, some distances between neighbours have changed by about 0.3 Å beyond any strain, so it may no longer have the structure that is named."]}, "run_times": ["structure search with the learned potential PET-MAD and D3 (120 atoms): 199 s on 16 vCPUs (AMD EPYC).", "r²SCAN+rVV10 relaxation of a slab in our DFT code, 5 runs (60 to 120 atoms): 161 to 1,321 s each on 16 vCPUs (AMD EPYC, Intel Xeon).", "r²SCAN+rVV10 single point of a slab in our DFT code, 2 runs (120 atoms): 512 to 539 s each on 60 vCPUs (Intel Xeon).", "r²SCAN+rVV10 single point of a slab in our DFT code, 3 runs (60 atoms): 152 to 250 s each on 16 vCPUs (AMD EPYC)."]}